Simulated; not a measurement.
{"formula": "MnFeGa", "space_group": "I4mm", "property": "surface energy and work function", "of": {"face": "(0 0 1)", "terminations": ["Ga, with Fe at 1.34 Å beneath it as cut", "Mn, with Fe at 1.41 Å beneath it as cut"]}, "method": {"name": "r²SCAN on a slab", "program": "dft", "known_error": "In our r²SCAN tests on four faces of Fe and Ni, work functions were 0.25 to 1.0 eV too low, and Fe's mean surface energy matched measurement; other magnets' are untested."}, "notes": ["The slab was started in the crystal's magnetic order, and no other was tried at the face.", "The surface stress is rough: in our test on one face of a metal, it went from 0.8 to 1.9 N/m with the mesh and the thickness.", "The moments are sizes, for each element's outermost atoms, however deep those lie. Each is within a sphere whose radius is about 0.4 of its atom's shortest bond, so a change in that bond at the face changes the value by that alone.", "The cut breaks 42.5 Mn–Ga (2.64 Å), 10.6 Fe–Ga (2.91 Å) and 10.6 Mn–Fe (2.84 Å) bonds per nm², for the two new faces together.", "The slab's two sides differ, so its energy and stress are their means, and any pair of numbers is in the order of the terminations.", "The slab is bare and stoichiometric. A learned potential (PET-OMat) chose its cut and starting positions, from which r²SCAN relaxed it, with its middle held. A reconstruction may have been missed, and no other thickness was tried.", "The remaining notes are on the crystal's structure and ground state.", "r²SCAN puts the magnetic metals Cr, Fe and Co too low in energy beside many of their compounds, so one that has been made can seem unstable, most of all where that element is among its competing phases.", "r²SCAN can give a metal moments that are too large, or that the real one lacks, and can choose the wrong order.", "r²SCAN's large moments on Mn made several metals' volumes over 5% too large in our tests."], "caution": "The crystal's structure or ground state is in some doubt; see the notes after the results.", "values": {"mean_surface_energy_J_per_m2": 1.41, "work_function_eV": [4.09, 3.48], "mean_tensile_surface_stress_averaged_over_directions_N_per_m": 1.6, "outer_atoms_move_out_from_slab_middle_A": [{"Ga": -0.11}, {"Mn": -0.02}], "moment_within_spheres_of_topmost_atoms_μB": [{"Fe": 2.58, "Mn": 3.49}, {"Fe": 2.61, "Mn": 3.99}], "their_moment_within_spheres_in_the_crystal_μB": [{"Fe": 2.72, "Mn": 3.48}, {"Fe": 2.72, "Mn": 3.48}]}, "structure": {"cell": {"a": 3.067, "c": 8.495}, "sites": [["Mn", "2a", 0, 0, 0], ["Fe", "2a", 0, 0, 0.3345], ["Ga", "2a", 0, 0, 0.6767]], "relaxed_in": "r²SCAN", "starting_structure": "a calculated one from the Alexandria database", "slab": {"atoms": 12, "thickness_A": 17.0, "surface_cell": {"a": 3.07, "b": 3.07, "gamma": 90.0}}}, "ground_state": {"method": "r²SCAN", "program": "dft", "energy_above_hull_meV_per_atom": 98, "magnetic_order": "ferromagnetic"}, "notes_on_the_results": {"notes": ["The remaining notes are on the crystal's structure and ground state.", "The crystal's relaxation moved far from the starting structure.", "Another structure of this formula, one from OQMD in space group Pnma, lies 86 meV per atom below the crystal."]}, "run_times": {"this_property": ["The learned potential PET-OMat, first guess at the structure, which DFT may not use (3 atoms): 10 s on 4 vCPUs (AMD EPYC).", "The learned potential PET-OMat, screening and relaxations of candidate slabs, 3 runs (at most 96 atoms): from 22 s (1 face) to 96 s (12 faces) on 16 vCPUs, summing to 2.5 min.", "r²SCAN relaxation in a fixed cell, 3 runs (spin-polarised, cell with vacuum): from 34 s (12 atoms, 144 k-points, 4 steps) to 56 s (12 atoms, 144 k-points, 7 steps) on 16 vCPUs, summing to 2.1 min.", "r²SCAN single point, 3 runs (spin-polarised, cell with vacuum): from 25 s to 41 s (both of those: 12 atoms, 324 k-points) on 16 vCPUs (AMD EPYC), summing to 98 s.", "r²SCAN single point, 3 runs (3 atoms, spin-polarised): from 74 s (5,184 k-points) to 3.5 min (7,452 k-points) on 4 vCPUs, summing to 7.2 min.", "Together these used 2.2 vCPU-hours.", "These runs were for 3 cuts of its faces together."]}}